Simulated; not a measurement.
{"material": "amorphous SiO₂/largely crystalline HfO₂ with an oxide layer of 75% Al and 25% Nb", "family": "dipole layers between amorphous silica and largely crystalline hafnia", "design": {"dopant": "Nb", "codopant": "Al", "share": 75}, "added_cations_1e14_per_cm2": {"Al": 5.44, "Nb": 1.81}, "method": "Learned potentials made this structure. NEP89 quenched the two films, and PET-MAD relaxed them, and then, with every mass set to 25 u, melted the middle of the stack at 5000 K, held it at 3200 K for 4.5 ps, cooled it to 1400 K in 9 ps and then to 100 K, and relaxed it. r²SCAN at 500 eV (PAW, Γ point, dipole correction) then relaxed it for up to 12 steps, towards 0.12 eV/Å. Atoms tagged 0 stayed where the potentials put them, and those tagged 2 moved as one body. The undoped stacks' and crystalline oxides' values were calculated beforehand in the DFT code, with the same PAW files. A threshold shift is the vacuum step of a blank, which is the same stack with a layer of HfO₂, less this stack's.", "check_against_measurements": "This method missed its check: for six elements, differences between mean shifts were 0.32 V off, where 0.25 was allowed and predicting no change gives 0.44. That supports a large change's direction, and not its size. The other quantities are unchecked. Measured with Al alone, in other stacks: +40 mV for each 10¹⁴/cm² (Suarez-Segovia et al., IEEE Electron Device Letters), and +0.12 V for 0.56 nm of its oxide (Zheng et al., IEEE Transactions on Electron Devices, 2022). No measured shift was compared for Nb.", "limits": "There is no silicon channel, gate metal or fixed charge, and the layer was put at the interface by hand. The potentials have no explicit long-range electrostatics. PET-MAD's energies favour large dipoles more than r²SCAN's do, so it probably exaggerates differences between layers. The slab's free faces can set its gap. The melt's height is fixed by an assumed volume for each oxide, which the added thickness mostly repeats.", "note": "This is one small glass. Its step scatters from glass to glass by 0.6 to 1.2 V, depending on the layer, so only the mean of many is a prediction. A state's shares are as the DFT code divides it among the atoms, and another division would give other shares.", "zero_of_the_shifts": "The blank only adds HfO₂ to HfO₂, which should shift nothing, yet its vacuum step lies 0.26 ± 0.05 V from that of the stack with no layer, for an unknown cause. So the zero of these shifts is unsure by about that much, and those from the blank were mostly more negative than the measured ones.", "threshold_shift_of_all_cells_V": {"mean": 0.291, "standard_error": 0.074, "cells": 128, "mean_from_the_stack_with_no_layer": 0.556}, "r2SCAN": {"vacuum_step_hafnia_less_silica_eV": -1.421, "slab_gap_eV": 3.851, "highest_filled_state_shares": {"O": 0.94, "Si": 0.0, "Hf": 0.05, "Nb": 0.0, "Al": 0.01}, "lowest_empty_state_shares": {"O": 0.32, "Si": 0.0, "Hf": 0.07, "Nb": 0.6, "Al": 0.01}, "threshold_shift_V": -0.168, "largest_force_left_eV_per_angstrom": 0.318, "dopants": {"Al": {"effective_coordination_number": 3.92, "oxygen_bond_angstrom": 1.774, "share_of_its_oxygens_on_Si": 0.06, "share_of_its_oxygens_on_Hf": 0.67}, "Nb": {"effective_coordination_number": 4.49, "oxygen_bond_angstrom": 1.897, "share_of_its_oxygens_on_Si": 0.1, "share_of_its_oxygens_on_Hf": 0.6}}, "Si_O_Si_bridges": 46, "oxygens_on_one_Si": 4, "O_O_bonds": 0}, "structure_from_the_learned_potentials": {"cell_angstrom": [10.5, 10.5, 29.0], "elements": "O Si O O Si O O O O O O O Si Si O O Si Si O O Si O O O O O O Si Si O Si Si O Si Si Si O Si O O O Si Si O O O O O Si Si O O Si Si O O O O O O Si O O O O Si O O O O Si O O O O Hf O O Hf O O O O O O O Hf O O O O O O Hf O O O O Hf O O O Hf Hf O O Hf Hf O O O O O O O O Hf O Hf O Hf Hf O Hf O Hf O Hf O Hf Hf O Hf O O Hf O Hf Hf O O Hf O Hf O O O Nb Al Nb O O Al O O O O O Al Al Al O Al O O O", "tags": "1110101000100111000001001001111110110001010111110001001000010100101100101222221122111122212121221122121111222111111212221222212121112121222112111111111111111111111111", "positions_angstrom": [[2.949, 5.071, 10.601], [1.636, 8.089, 11.924], [10.289, 1.773, 11.036], [10.174, 3.996, 5.35], [4.777, 1.953, 11.3], [6.128, 1.006, 5.828], [5.867, 1.165, 10.438], [4.032, 7.667, 8.452], [0.287, 7.834, 7.666], [8.171, 8.088, 8.016], [4.028, 0.82, 12.197], [9.475, 1.37, 5.742], [5.433, 10.312, 6.723], [3.005, 3.827, 9.542], [9.771, 8.637, 9.986], [8.632, 10.311, 11.697], [9.619, 8.668, 8.416], [2.504, 10.096, 6.984], [2.319, 4.42, 5.729], [2.261, 8.677, 6.182], [0.765, 8.012, 6.122], [6.894, 6.97, 10.11], [1.303, 0.606, 6.611], [10.314, 9.224, 5.511], [8.531, 7.578, 12.027], [5.412, 8.695, 6.405], [7.575, 3.194, 5.652], [2.227, 5.117, 12.083], [4.129, 9.679, 12.271], [3.957, 2.694, 10.15], [7.205, 6.669, 11.693], [8.724, 1.321, 11.076], [9.961, 4.216, 10.019], [4.936, 7.294, 7.148], [6.981, 3.626, 12.436], [0.495, 3.182, 10.702], [6.409, 2.52, 7.955], [6.594, 1.3, 9.016], [6.242, 6.45, 7.595], [1.595, 3.028, 9.518], [8.523, 5.543, 8.574], [9.363, 8.866, 11.528], [10.264, 0.127, 6.395], [8.134, 1.326, 9.558], [1.144, 3.879, 12.019], [2.748, 8.956, 12.741], [6.179, 7.116, 12.848], [3.186, 0.622, 16.256], [9.132, 2.937, 6.059], [0.816, 5.0, 5.983], [6.099, 10.469, 8.205], [2.088, 8.049, 10.361], [6.217, 2.586, 6.329], [9.75, 4.507, 8.448], [1.465, 6.536, 12.318], [9.269, 3.171, 7.663], [0.504, 5.069, 7.581], [4.152, 6.164, 6.271], [0.719, 6.55, 5.418], [4.351, 9.194, 10.703], [3.755, 4.588, 6.502], [3.194, 4.979, 13.35], [2.544, 9.824, 8.576], [3.454, 4.271, 8.065], [7.983, 2.425, 12.016], [7.463, 6.754, 8.587], [7.399, 5.033, 11.745], [5.016, 9.35, 13.649], [3.888, 0.28, 6.582], [4.923, 3.544, 6.003], [3.304, 8.689, 9.508], [9.679, 10.195, 7.858], [6.768, 4.384, 19.525], [2.741, 2.41, 21.63], [0.015, 2.402, 21.824], [4.145, 7.652, 22.12], [2.773, 0.653, 23.581], [8.025, 0.654, 23.581], [7.86, 2.628, 19.523], [7.586, 9.042, 15.145], [0.009, 5.898, 21.829], [8.019, 4.153, 23.595], [3.83, 2.495, 18.022], [6.284, 2.04, 18.473], [8.564, 10.008, 17.559], [9.429, 5.612, 17.98], [9.392, 4.149, 22.12], [2.769, 4.15, 23.59], [0.334, 0.647, 23.639], [1.322, 2.096, 17.937], [2.732, 5.896, 21.632], [5.225, 7.837, 15.919], [7.982, 5.896, 21.634], [8.056, 6.064, 19.422], [7.992, 2.412, 21.634], [0.016, 9.397, 21.821], [9.344, 2.66, 17.988], [7.472, 7.568, 17.776], [1.483, 2.401, 23.212], [8.022, 7.65, 23.585], [3.846, 7.753, 20.014], [5.58, 7.656, 23.65], [5.348, 7.829, 18.323], [10.386, 0.599, 18.279], [8.89, 0.654, 19.869], [6.994, 4.354, 17.019], [4.145, 4.153, 22.119], [6.734, 2.404, 23.217], [5.262, 9.401, 21.828], [1.643, 7.347, 18.85], [4.562, 4.281, 16.201], [9.261, 4.144, 20.05], [6.056, 9.781, 18.914], [3.909, 4.066, 19.983], [6.56, 7.471, 19.918], [0.33, 7.65, 23.644], [5.226, 3.998, 18.087], [5.585, 0.653, 23.642], [9.397, 7.648, 22.117], [5.578, 4.153, 23.648], [7.88, 9.191, 19.433], [4.151, 0.655, 22.116], [2.77, 7.649, 23.587], [6.729, 5.902, 23.22], [5.266, 2.405, 21.827], [2.937, 4.682, 15.298], [5.258, 5.904, 21.833], [2.424, 9.37, 19.476], [2.739, 9.4, 21.631], [2.85, 5.873, 19.537], [4.803, 0.682, 17.981], [7.906, 1.604, 15.656], [1.482, 9.397, 23.212], [3.766, 0.606, 19.851], [7.991, 9.4, 21.632], [2.497, 2.408, 19.534], [0.328, 4.148, 23.646], [9.402, 0.649, 22.114], [6.732, 9.401, 23.214], [3.794, 9.208, 17.866], [1.228, 0.578, 19.869], [1.478, 5.897, 23.216], [9.202, 7.704, 20.001], [4.011, 9.424, 15.541], [0.277, 8.867, 12.292], [6.974, 3.915, 14.031], [9.487, 3.944, 15.503], [1.194, 7.629, 16.887], [1.803, 1.682, 16.265], [7.806, 4.718, 15.47], [1.951, 3.069, 15.29], [10.045, 7.738, 16.145], [9.376, 2.295, 16.111], [0.992, 9.469, 17.923], [5.692, 0.029, 16.303], [4.466, 5.958, 18.285], [1.434, 4.336, 19.232], [7.635, 6.578, 15.164], [6.311, 7.93, 14.41], [8.332, 7.858, 16.255], [10.287, 4.226, 18.572], [0.118, 1.065, 16.14], [7.461, 0.032, 16.122], [1.867, 5.894, 16.529], [2.275, 8.427, 15.623], [5.469, 3.111, 12.179]]}, "structure_after_r2SCAN": {"cell_angstrom": [10.5, 10.5, 29.0], "elements": "O Si O O Si O O O O O O O Si Si O O Si Si O O Si O O O O O O Si Si O Si Si O Si Si Si O Si O O O Si Si O O O O O Si Si O O Si Si O O O O O O Si O O O O Si O O O O Si O O O O Hf O O Hf O O O O O O O Hf O O O O O O Hf O O O O Hf O O O Hf Hf O O Hf Hf O O O O O O O O Hf O Hf O Hf Hf O Hf O Hf O Hf O Hf Hf O Hf O O Hf O Hf Hf O O Hf O Hf O O O Nb Al Nb O O Al O O O O O Al Al Al O Al O O O", "tags": "1110101000100111000001001001111110110001010111110001001000010100101100101222221122111122212121221122121111222111111212221222212121112121222112111111111111111111111111", "positions_angstrom": [[2.758, 5.222, 10.467], [1.641, 8.112, 11.955], [10.335, 1.708, 10.992], [10.174, 3.996, 5.35], [4.825, 2.059, 11.37], [6.128, 1.006, 5.828], [5.809, 1.251, 10.403], [4.032, 7.667, 8.452], [0.287, 7.834, 7.666], [8.171, 8.088, 8.016], [3.972, 0.882, 12.118], [9.475, 1.37, 5.742], [5.433, 10.312, 6.723], [3.003, 3.897, 9.55], [9.782, 8.598, 9.989], [8.636, 10.259, 11.686], [9.619, 8.668, 8.416], [2.504, 10.096, 6.984], [2.319, 4.42, 5.729], [2.261, 8.677, 6.182], [0.765, 8.012, 6.122], [6.868, 6.911, 10.078], [1.303, 0.606, 6.611], [10.314, 9.224, 5.511], [8.505, 7.506, 11.983], [5.412, 8.695, 6.405], [7.575, 3.194, 5.652], [2.184, 5.152, 12.0], [4.156, 9.754, 12.11], [4.07, 3.018, 10.347], [7.236, 6.515, 11.605], [8.765, 1.269, 11.076], [10.018, 4.17, 9.991], [4.936, 7.294, 7.148], [7.136, 3.574, 12.533], [0.538, 3.126, 10.677], [6.409, 2.52, 7.955], [6.594, 1.3, 9.016], [6.242, 6.45, 7.595], [1.69, 2.937, 9.546], [8.523, 5.543, 8.574], [9.349, 8.808, 11.528], [10.264, 0.127, 6.395], [8.123, 1.289, 9.58], [1.139, 3.884, 11.986], [2.788, 9.024, 12.743], [6.09, 6.849, 12.659], [3.095, 0.226, 15.639], [9.132, 2.937, 6.059], [0.816, 5.0, 5.983], [6.099, 10.469, 8.205], [2.09, 8.076, 10.397], [6.217, 2.586, 6.329], [9.75, 4.507, 8.448], [1.467, 6.567, 12.371], [9.269, 3.171, 7.663], [0.504, 5.069, 7.581], [4.152, 6.164, 6.271], [0.719, 6.55, 5.418], [4.344, 9.252, 10.581], [3.755, 4.588, 6.502], [3.271, 4.952, 13.155], [2.544, 9.824, 8.576], [3.454, 4.271, 8.065], [8.102, 2.361, 12.069], [7.463, 6.754, 8.587], [7.514, 4.902, 11.661], [5.146, 9.283, 13.304], [3.888, 0.28, 6.582], [4.923, 3.544, 6.003], [3.276, 8.679, 9.476], [9.679, 10.195, 7.858], [6.707, 3.861, 19.195], [2.713, 1.999, 21.022], [-0.013, 1.991, 21.217], [4.117, 7.24, 21.512], [2.745, 0.242, 22.973], [7.997, 0.242, 22.973], [7.874, 2.202, 18.959], [7.652, 8.885, 14.591], [-0.019, 5.487, 21.221], [7.991, 3.741, 22.988], [3.834, 2.095, 17.48], [6.341, 1.678, 17.822], [8.619, 9.596, 16.872], [9.454, 5.184, 17.282], [9.364, 3.738, 21.512], [2.741, 3.739, 22.982], [0.306, 0.236, 23.032], [1.297, 1.766, 17.323], [2.704, 5.485, 21.025], [5.281, 7.555, 15.52], [7.954, 5.485, 21.027], [7.93, 5.603, 18.809], [7.964, 2.001, 21.026], [-0.013, 8.985, 21.213], [9.318, 2.243, 17.398], [7.54, 7.33, 17.255], [1.454, 1.99, 22.604], [7.994, 7.238, 22.978], [3.833, 7.368, 19.4], [5.552, 7.245, 23.042], [5.34, 7.471, 17.732], [10.4, 0.244, 17.638], [8.898, 0.226, 19.24], [7.016, 4.568, 16.887], [4.117, 3.742, 21.512], [6.706, 1.993, 22.609], [5.233, 8.99, 21.22], [1.525, 7.091, 18.495], [4.738, 3.849, 15.743], [9.228, 3.77, 19.401], [6.078, 9.412, 18.391], [3.862, 3.703, 19.376], [6.534, 7.021, 19.332], [0.302, 7.239, 23.037], [5.252, 3.618, 17.661], [5.557, 0.242, 23.034], [9.369, 7.236, 21.509], [5.55, 3.741, 23.041], [7.891, 8.758, 18.867], [4.123, 0.243, 21.508], [2.742, 7.238, 22.979], [6.701, 5.49, 22.612], [5.238, 1.994, 21.219], [3.088, 4.437, 15.047], [5.23, 5.493, 21.226], [2.428, 9.004, 18.927], [2.711, 8.989, 21.024], [2.783, 5.502, 18.837], [4.831, 0.316, 17.473], [7.904, 1.375, 15.059], [1.453, 8.986, 22.604], [3.763, 0.218, 19.309], [7.963, 8.989, 21.025], [2.463, 2.042, 18.945], [0.299, 3.737, 23.038], [9.374, 0.238, 21.507], [6.704, 8.99, 22.606], [3.784, 8.872, 17.307], [1.208, 0.216, 19.241], [1.45, 5.485, 22.608], [9.158, 7.224, 19.397], [3.938, 9.077, 15.003], [0.26, 8.851, 12.316], [7.302, 3.988, 14.085], [9.716, 3.672, 15.138], [1.231, 7.259, 16.49], [1.808, 1.383, 15.641], [8.223, 4.804, 15.504], [2.09, 2.857, 14.838], [10.127, 7.367, 15.674], [9.408, 2.001, 15.458], [1.038, 9.114, 17.282], [5.658, -0.27, 15.778], [4.509, 5.592, 17.75], [1.374, 3.898, 18.745], [7.857, 6.506, 14.811], [6.451, 7.63, 14.147], [8.493, 7.946, 15.863], [10.3, 3.779, 17.946], [0.134, 0.752, 15.486], [7.378, -0.151, 15.499], [2.05, 5.462, 16.564], [2.386, 7.773, 15.17], [5.624, 3.011, 12.39]]}, "run_times": ["melt and quench of 2 cells with the learned potential PET-MAD, 64 runs (166 atoms): 2,433 to 7,485 s each on 4 vCPUs (AMD EPYC, Intel Xeon).", "r²SCAN relaxation, 128 runs (166 atoms): 93 to 1,123 s each on 16 vCPUs (AMD EPYC, Intel Xeon).", "HSE06 single point, 4 runs (166 atoms): 483 to 681 s each on 16 vCPUs (AMD EPYC)."]}